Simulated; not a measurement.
{"formula": "Ba2Zn3In2", "space_group": "C2/m", "property": "optical response and colour of a metal", "method": {"name": "r²SCAN", "program": "dft", "known_error": "In our tests on 21 metals, its reflectance near 633 nm missed the measured one by 4 percentage points in the median, but by 19 to 28 in copper, TiN and AuAl₂, and in an earlier test by 38 in VN."}, "notes": ["The spectrum is that of independent particles, without local fields or spin–orbit coupling. The free electrons' damping isn't calculated, but taken as 0.1 eV. The transitions between bands are smeared by 0.1 eV, and their lifetimes, which would smooth peaks and dips, are left out.", "A reflectance is a flat surface's at normal incidence, and the colour is that of its mirror reflection in daylight. They and ε are means over polarisations. The film is free-standing and has that mean ε, and the sunlight is AM1.5G. The sphere is far smaller than the wavelength, and a value for a range is a mean over photon energy. The dip is the lowest clear local minimum from 390 to 750 nm, and its place is only rough.", "The lowest plasmon is taken as the first energy at which ε₁ rises through zero with an ε₂ under 2, or under 5 if that zero is sharp. The strongest peak of energy loss can lie far higher. Over 8 eV ε₁ often grazes zero, so the plasmon can be many eV wide, and another zero could have counted. Its energy hasn't been tested against measurement."], "structure": {"cell": {"a": 12.969, "b": 4.606, "c": 7.218, "beta": 105.34}, "sites": [["Ba", "4i", 0.3251, 0, 0.2764], ["Zn", "2a", 0, 0, 0], ["Zn", "4i", 0.0383, 0, 0.36], ["In", "4i", 0.4002, 0, 0.8133]], "relaxed_in": "r²SCAN", "starting_structure": "a calculated one from the Alexandria database"}, "values": {"unscreened_plasma_energy_of_free_electrons_eV": 2.97, "least_unscreened_plasma_energy_over_polarisations_eV": 1.91, "polarisation_of_plasmon_and_onset": "in the direction in which the crystal conducts best", "lowest_plasmon_eV": 9.56, "interband_onset_eV": null, "reflectance_percent": {"450 nm": 50, "550 nm": 47, "633 nm": 44, "650 nm": 46}, "permittivity_at_633_nm": {"ε1": -0.05, "ε2": 10}, "dip_in_reflectance": {"wavelength_nm": 610, "reflectance_percent": 43}, "interband_ε2": {"0.5 eV": 61, "0.75 eV": 31, "1 eV": 28, "1.25 eV": 22, "1.5 eV": 19, "2 eV": 11, "3 eV": 11, "5 eV": 4.6}, "plasmonic_quality_−ε1/ε2_at_633_nm": 0.0, "colour_CIELAB": {"L*": 74, "a*": -1, "b*": -4, "C*": 4}, "sunlight_absorbed_by_an_opaque_piece_percent": 45, "daylight_through_a_10_nm_film_percent": 34, "width_of_hyperbolic_range_eV": 0.0, "absorption_of_a_small_sphere_in_water_um2_per_um3": {"400 to 700 nm": 18, "700 to 1350 nm": 6.4}, "mean_interband_ε2_from_800_to_2500_nm": 29}, "ground_state": {"method": "r²SCAN", "program": "dft", "energy_above_hull_meV_per_atom": 92, "magnetic_order": "none"}, "notes_on_the_results": {"notes": ["The free electrons' plasma energy is 2.97 eV (4.1 along b, 2.4 nearly perpendicular to the ab plane and 1.9 at 5° from a). The plasmon is given for light polarised in the direction in which the crystal conducts best. With the transitions between bands, the lowest plasmon lies at 9.56 eV, where that polarisation's ε₁ rises through zero and ε₂, with the free electrons' part, is 0.41.", "Up to 8 eV, the mean ε₂ of the transitions between bands has a local peak of 14 at 2.3 eV. For light polarised in the direction in which the crystal conducts best, the ε₂ of the transitions between bands is already over 1 at 0.3 eV, the lowest energy that is looked at, so no onset is given. A clear window, in which it stays under 1 just above the plasmon, is looked for only where the plasmon lies under 5 eV.", "At 633 nm, by axis, ε is −3.2 + 14i along b, −2.9 + 10i nearly perpendicular to the ab plane and 6.0 + 7.3i at 7° from a. Depending on the polarisation, the reflectance runs from 30 to 53%, a contrast of 23 points.", "The absorption of a small sphere of it in water has no strong, clear peak between 0.5 and 5 eV, but rises to 121 μm² per μm³ by 5 eV. The sphere's plasmon needs ε₁ near −3.5 and a small ε₂.", "From 0.3 eV, the lowest energy that is looked at, to 3.94 eV, ε₁ is negative for one polarisation and positive for another. But to count as hyperbolic it has to be larger in size than ε₂ in both, and no such range is 0.05 eV wide. Within that stretch it comes nearest at 0.74 eV, where ε is −43 + 37i along b and 11 + 16i perpendicular to the bc plane."]}, "run_times": {"this_property": ["r²SCAN single point with independent-particle optics (7 atoms, 288 k-points, 109 bands, k·p interpolation between the k-points): 88 s on 4 vCPUs (AMD EPYC)."]}}